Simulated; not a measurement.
{"formula": "NiPt", "space_group": "P4/mmm", "property": "optical response and colour of a metal", "method": {"name": "r²SCAN", "program": "dft", "known_error": "In our tests on 21 metals, its reflectance near 633 nm missed the measured one by 4 percentage points in the median, but by 19 to 28 in copper, TiN and AuAl₂, and in an earlier test by 38 in VN."}, "notes": ["The spectrum is that of independent particles, without local fields or spin–orbit coupling. The free electrons' damping isn't calculated, but taken as 0.1 eV. The transitions between bands are smeared by 0.1 eV, and their lifetimes, which would smooth peaks and dips, are left out.", "A reflectance is a flat surface's at normal incidence, and the colour is that of its mirror reflection in daylight. They and ε are means over polarisations. The film is free-standing and has that mean ε, and the sunlight is AM1.5G. The sphere is far smaller than the wavelength, and a value for a range is a mean over photon energy.", "These are the figures of the magnetic order that is given, and can change much with that order. The plasma energy and colour can be far off if the moments are false.", "The lowest plasmon is taken as the first energy at which ε₁ rises through zero with an ε₂ under 2, or under 5 if that zero is sharp.", "The remaining notes are on the crystal's structure and ground state.", "r²SCAN can give a metal moments that are too large, or that the real one lacks, and can choose the wrong order."], "caution": "The crystal's structure or ground state is in some doubt; see the notes after the results.", "values": {"unscreened_plasma_energy_of_free_electrons_eV": 7.28, "least_unscreened_plasma_energy_over_polarisations_eV": 6.91, "polarisation_of_plasmon_and_onset": "none, as they are those of the mean ε", "lowest_plasmon_eV": null, "interband_onset_eV": null, "reflectance_percent": {"450 nm": 64, "550 nm": 67, "633 nm": 72, "650 nm": 72}, "permittivity_at_633_nm": {"ε1": -17, "ε2": 23}, "interband_ε2": {"0.5 eV": 61, "0.75 eV": 51, "1 eV": 40, "1.25 eV": 32, "1.5 eV": 33, "2 eV": 21, "3 eV": 12, "5 eV": 5.2}, "plasmonic_quality_−ε1/ε2_at_633_nm": 0.74, "colour_CIELAB": {"L*": 86, "a*": 1, "b*": 3, "C*": 3}, "sunlight_absorbed_by_an_opaque_piece_percent": 27, "daylight_through_a_10_nm_film_percent": 19, "width_of_hyperbolic_range_eV": 0.0, "absorption_of_a_small_sphere_in_water_um2_per_um3": {"400 to 700 nm": 13, "700 to 1350 nm": 3.1}, "mean_interband_ε2_from_800_to_2500_nm": 42}, "structure": {"cell": {"a": 2.71, "c": 3.572}, "sites": [["Ni", "1a", 0, 0, 0], ["Pt", "1d", 0.5, 0.5, 0.5]], "relaxed_in": "r²SCAN", "starting_structure": "a calculated one from the Alexandria database"}, "ground_state": {"method": "r²SCAN", "program": "dft", "energy_above_hull_meV_per_atom": 0, "magnetic_order": "ferromagnetic", "kind_of_order_is_decided_in_this_method": false}, "notes_on_the_results": {"notes": ["The free electrons' plasma energy is 7.28 eV (7.5 across c and 6.9 along c). The mean ε₁ first rises through zero at 7.58 eV, but with an ε₂ of 3.4 that is too damped to count as a plasmon. With such a loss a zero counts only if its width is under a fifth of its energy, and this one's width is 3.19 eV. The mean ε has no plasmon up to 24 eV.", "The mean ε₂ of the transitions between bands is already over 1 at 0.3 eV, the lowest energy that is looked at, so no onset is given.", "At 633 nm, depending on the polarisation, it reflects 73% across c and 70% along c, a contrast of 3 points.", "The absorption of a small sphere of it in water has no strong, clear peak between 0.5 and 5 eV, but rises to 97 μm² per μm³ by 5 eV. The sphere's plasmon needs ε₁ near −3.5 and a small ε₂.", "From 6.60 eV to 7.78 eV, ε₁ is negative for one polarisation and positive for another. But to count as hyperbolic it has to be larger in size than ε₂ in both, and no such range is 0.05 eV wide. Within that stretch it comes nearest at 7.09 eV, where ε is −0.90 + 4.4i across c and 0.79 + 3.9i along c.", "The remaining notes are on the crystal's structure and ground state.", "The crystal's relaxation began in space group Pm-3m with 2 atoms in the primitive cell, and didn't keep that symmetry.", "Learned potentials relaxed some other structures of this formula and put them higher, and DFT didn't calculate them, so one may still be lower.", "The magnetic order is undecided, since an order that lay near or below parallel spins in rougher runs has no final run on this structure."]}, "run_times": {"this_property": ["r²SCAN single point with independent-particle optics (2 atoms, 7,514 k-points, 3,757-point k-mesh for the optics, 40 bands, k·p interpolation between the k-points, spin-polarised): 2.0 min on 4 vCPUs (Intel Xeon)."]}}